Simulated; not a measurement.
{"formula": "CsCd2InBr8", "space_group": "P-1", "property": "relaxed structure and formation energy", "method": {"name": "r²SCAN+rVV10", "program": "dft"}, "notes": ["The hull is built from a list of measured and predicted phases of these elements, in the same method. Most of those were relaxed by a learned potential and then loosely by DFT, which in a few left the potential's cell as it was.", "A label such as Br1 counts that element's sites, in the structure's order.", "The formation energy is relative to bcc Cs, hcp Cd, fcc In and solid Br₂.", "Our list of phases has no other structure of this formula, so none was compared.", "The gap of a halide in r²SCAN+rVV10 is typically 25 to 35% too narrow, by our tests."], "values": {"formation_energy_eV_per_atom": -1.183, "energy_above_hull_meV_per_atom": 51, "cohesive_energy_eV_per_atom": 2.68, "band_gap_eV": 2.91, "gap_is_direct": false, "least_direct_gap_eV": 3.03, "density_g_per_cm3": 4.58, "volume_Å3_per_atom": 33.58, "magnetic_order": "none", "dimensions_of_bonding": 3, "is_polar": false, "nearest_neighbours_Å": {"In–Br": 2.63, "Cd–Br": 2.67, "Cs–Br": 3.6}, "neighbours": {"Cs": "10 Br at 3.60 to 4.06 Å [2 more Br at 4.86 Å]", "Cd": "5 Br at 2.67 to 2.78 Å", "In": "6 Br (2 at 2.63, 2 at 2.66 and 2 at 2.79 Å) [InBr₆ octahedron]", "Br1": "1 Cd at 2.67 Å, 1 In at 2.79 Å (Cd–Br–In 114°) and 2 Cs at 4.05 and 4.06 Å", "Br2": "1 In at 2.66 Å, 1 Cd at 2.71 Å (In–Br–Cd 90°) and 1 Cs at 3.60 Å", "Br3": "1 In at 2.63 Å and 1 Cd at 2.78 Å (In–Br–Cd 89°)", "Br4": "2 Cd at 2.68 and 2.77 Å (95° apart) and 2 Cs at 3.77 Å"}, "shortest_distances_of_other_pairs_Å": {"Cd–In": 3.79}, "lowest_mixture_of_other_formulas": [{"formula": "CdBr2", "space_group": "P6_3mc", "share_of_atoms": 0.5, "formation_energy_eV_per_atom": -1.048, "structure_is_from": "the Materials Project"}, {"formula": "Cs3In2Br9", "space_group": "P6_3/mmc", "share_of_atoms": 0.389, "formation_energy_eV_per_atom": -1.537, "structure_is_from": "Alexandria"}, {"formula": "InBr3", "space_group": "C2/m", "share_of_atoms": 0.111, "formation_energy_eV_per_atom": -1.007, "structure_is_from": "the Materials Project"}], "energy_above_that_mixture_meV_per_atom": 51}, "structure": {"cell": {"a": 6.629, "b": 6.939, "c": 9.189, "alpha": 76.39, "beta": 79.66, "gamma": 83.41}, "sites": [["Cs", "1a", 0, 0, 0], ["Cd", "2i", 0.4937, 0.4992, 0.2186], ["In", "1g", 0, 0.5, 0.5], ["Br", "2i", 0.1048, 0.5618, 0.7657], ["Br", "2i", 0.2366, 0.7807, 0.3298], ["Br", "2i", 0.3181, 0.2395, 0.4782], ["Br", "2i", 0.4572, 0.2324, 0.0586]], "relaxed_in": "r²SCAN+rVV10", "before_relaxation": {"source": "a calculated one from the Alexandria database", "space_group": "P-1", "cell": {"a": 6.775, "b": 7.469, "c": 9.598, "alpha": 74.49, "beta": 80.4, "gamma": 85.91}, "sites": [["Cs", "1a", 0, 0, 0], ["Cd", "2i", 0.4773, 0.4932, 0.2143], ["In", "1g", 0, 0.5, 0.5], ["Br", "2i", 0.1308, 0.5157, 0.76], ["Br", "2i", 0.2568, 0.7601, 0.3305], ["Br", "2i", 0.2802, 0.2423, 0.456], ["Br", "2i", 0.4829, 0.2395, 0.0542]]}}, "notes_on_the_results": {"notes": ["DFT reaches this structure both by itself and after a learned potential has taken the relaxation's first steps. No distortion of lower symmetry was looked for, except any that an order of spins or orbitals brings, so the crystal may be unstable against one.", "Through its 5 Br, Cd shares edges with 1 Cd and 1 In, and a corner with 1 In. Through its 6 Br, In shares edges with 2 Cd, and corners with 2 Cd. That count leaves out Cs.", "No moments survive from a start with parallel spins.", "The band gap is indirect, from the zone-boundary point k = (0, 0, 0.5) to Γ. The least direct gap lies at Γ. Here k is in the reciprocal axes of the conventional cell."], "on_the_method": {"known_error": "On compounds with a large volume per atom in our tests, it missed measured formation enthalpies by 0.06 eV per atom and volumes by 1.7% on average. Its competing phases and elements may have used any of our builds. Put on one zero, their energies agreed within 0.13 meV per atom in nine of ten, but about one magnetic run in fifty ended in another state."}}, "run_times": {"relaxation_and_ground_state": ["The learned potential PET-MAD, first guess at the structure, which DFT may not use (12 atoms): 9 s on 4 vCPUs (AMD EPYC).", "r²SCAN+rVV10 single point, 3 runs (12 atoms): from 8 s (30 k-points, spin-polarised) to 17 s (120 k-points) on 16 vCPUs (Intel Xeon), summing to 39 s.", "r²SCAN+rVV10 relaxation, 3 runs (12 atoms): from 10 s (18 k-points, 6 steps) to 13 s (18 k-points, 2 steps) on 16 vCPUs (Intel Xeon), summing to 34 s.", "r²SCAN+rVV10 single point with band energies, 2 runs (12 atoms, 32 k-points): 6 s (bands at 14 k-points) and 14 s (bands at 104 k-points) on 16 vCPUs (Intel Xeon).", "Together these used 25 vCPU-minutes."]}}